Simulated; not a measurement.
{"material": "amorphous SiO₂/largely crystalline HfO₂ with an oxide layer of Ti, at 3.6×10¹⁴ cations/cm²", "family": "thinner and thicker dipole layers between amorphous silica and largely crystalline hafnia", "design": {"dopant": "Ti", "codopant": null, "share": 50, "cations": 4}, "added_cations_1e14_per_cm2": {"Ti": 3.63}, "method": "Learned potentials made this structure. NEP89 quenched the two films, and PET-MAD relaxed them, and then, with every mass set to 25 u, melted the middle of the stack at 5000 K, held it at 3200 K for 4.5 ps, cooled it to 1400 K in 9 ps and then to 100 K, and relaxed it. r²SCAN at 500 eV (PAW, Γ point, dipole correction) then relaxed it for up to 12 steps, towards 0.12 eV/Å. Atoms tagged 0 stayed where the potentials put them, and those tagged 2 moved as one body. The undoped stacks' and crystalline oxides' values were calculated beforehand in the DFT code, with the same PAW files. A threshold shift is the vacuum step of a blank, which is the same stack with a layer of HfO₂, less this stack's. The blank's layer has as many cations as this one. What HSE06 adds to the blank is taken from a blank with eight. No cell was tested for whether bonds still join the silica to the hafnia.", "check_against_measurements": "At this dose the method failed its check. With La, Al and Y, mean shifts from the blank were 0.165 V off, where predicting no shift gives 0.166, though the three came out in the measured order. From the stack with no layer, which wasn't the check's zero, they were 0.05 V off. The measured values were interpolated or scaled from other doses, and the other elements and quantities are unchecked at this one. Measured with Ti alone, in other stacks: about +0.25 V for 1 nm of its oxide (Maeng et al., Applied Physics Letters 96, 082905, 2010).", "limits": "There is no silicon channel, gate metal or fixed charge, and the layer was put at the interface by hand. The potentials have no explicit long-range electrostatics. PET-MAD's energies favour large dipoles more than r²SCAN's do, so it probably exaggerates differences between layers. The slab's free faces can set its gap. The melt's height is fixed by an assumed volume for each oxide, which the added thickness mostly repeats.", "note": "This is one small glass. Its step scatters from glass to glass by 0.6 to 1.2 V, depending on the layer, so only the mean of many is a prediction. A state's shares are as the DFT code divides it among the atoms, and another division would give other shares.", "zero_of_the_shifts": "The blank only adds HfO₂ to HfO₂, which should shift nothing, yet its vacuum step lies 0.21 ± 0.05 V from that of the stack with no layer, for an unknown cause. So the zero of these shifts is unsure by about that much, and those from the blank were mostly more negative than the measured ones. This layer's mean shift is negative from the blank and positive from the stack with no layer, so the calculation doesn't show which way it moves a threshold.", "threshold_shift_of_all_cells_V": {"mean": -0.083, "standard_error": 0.065, "cells": 126, "mean_from_the_stack_with_no_layer": 0.122}, "r2SCAN": {"vacuum_step_hafnia_less_silica_eV": -1.377, "slab_gap_eV": 2.995, "highest_filled_state_shares": {"O": 0.95, "Si": 0.0, "Hf": 0.05, "Ti": 0.0}, "lowest_empty_state_shares": {"O": 0.23, "Si": 0.01, "Hf": 0.04, "Ti": 0.72}, "threshold_shift_V": -0.238, "largest_force_left_eV_per_angstrom": 0.092, "dopants": {"Ti": {"effective_coordination_number": 4.22, "oxygen_bond_angstrom": 1.855, "share_of_its_oxygens_on_Si": 0.59, "share_of_its_oxygens_on_Hf": 0.47}}, "Si_O_Si_bridges": 40, "oxygens_on_one_Si": 16, "O_O_bonds": 0}, "structure_from_the_learned_potentials": {"cell_angstrom": [10.5, 10.5, 28.0], "elements": "O O Si O O O O Si O O O Si O O O Si O Si Si O O O O O O O Si O Si Si O O O Si O O Si O Si O Si O O O O Si O O Si O Si O O O O Si O O Si O O Si Si O O Si Si O Si Si O O O O Hf O O O O O O O O O Hf Hf O Hf Hf O O Hf O Hf O O O Hf O Hf Hf O O O O O O Hf Hf O O O Hf Hf O O Hf O Hf O O Hf O O O Hf O O O O Hf Hf O Hf O O O Hf O O O O Hf Hf O Ti O O Ti O Ti O Ti O O O", "tags": "100010011000011001001011001001101010111110011001111100111000010011110011221211122212221211122112112121212221221112121211222212211112221121112121111111111111", "positions_angstrom": [[8.727, 9.861, 9.089], [10.329, 9.98, 5.625], [3.38, 1.358, 6.328], [6.757, 5.049, 8.522], [0.47, 9.074, 10.196], [6.169, 8.656, 5.825], [4.841, 9.188, 8.007], [3.105, 9.722, 12.008], [7.617, 3.625, 12.888], [3.032, 5.545, 5.4], [8.821, 7.913, 5.701], [7.364, 7.682, 6.368], [7.902, 3.769, 6.553], [5.216, 7.405, 12.405], [3.422, 2.089, 10.644], [0.332, 0.782, 6.443], [10.494, 8.426, 7.733], [4.277, 2.049, 9.293], [10.331, 9.633, 8.822], [9.469, 2.91, 8.549], [9.448, 3.545, 11.074], [4.723, 3.605, 9.149], [5.498, 5.253, 10.994], [5.381, 0.86, 9.503], [10.488, 4.592, 6.845], [1.016, 7.548, 5.434], [10.41, 3.298, 9.812], [3.54, 8.05, 6.062], [9.413, 3.357, 6.988], [4.748, 5.853, 12.285], [0.15, 2.106, 14.449], [0.295, 0.471, 8.047], [0.874, 2.084, 10.276], [10.304, 8.426, 6.103], [6.401, 9.001, 10.064], [1.853, 0.997, 6.008], [9.981, 8.221, 11.218], [4.117, 6.233, 17.514], [8.426, 10.407, 12.88], [8.28, 1.246, 11.975], [2.02, 1.959, 11.415], [9.912, 2.078, 6.121], [6.963, 6.157, 6.064], [6.978, 3.123, 10.42], [0.82, 4.579, 9.325], [3.625, 4.202, 6.166], [1.872, 6.428, 7.565], [1.646, 8.591, 17.061], [7.79, 8.556, 9.367], [3.825, 9.487, 10.549], [6.043, 4.289, 9.791], [4.262, 9.941, 13.152], [3.558, 1.579, 7.935], [3.666, 2.724, 5.476], [8.918, 0.165, 14.409], [5.073, 9.76, 9.52], [7.017, 9.625, 13.112], [4.324, 0.111, 5.861], [2.386, 6.914, 6.081], [5.187, 4.408, 6.533], [7.48, 7.823, 7.968], [9.464, 9.78, 15.646], [4.714, 9.126, 6.406], [2.556, 3.998, 7.389], [9.458, 9.335, 12.265], [9.296, 5.62, 15.086], [8.079, 2.843, 11.6], [1.845, 3.108, 12.539], [6.7, 4.818, 6.91], [1.29, 4.928, 7.801], [0.284, 5.903, 14.439], [8.691, 7.644, 10.379], [6.408, 5.74, 22.536], [1.158, 8.494, 20.775], [4.806, 4.223, 18.011], [1.15, 5.766, 20.584], [0.275, 6.989, 11.898], [7.234, 7.305, 18.056], [6.311, 5.07, 16.503], [4.662, 8.496, 20.764], [4.66, 0.521, 20.579], [6.408, 0.49, 22.531], [5.499, 7.795, 15.226], [2.906, 5.741, 22.53], [9.911, 9.614, 21.073], [8.156, 1.777, 22.168], [8.306, 1.952, 17.426], [8.157, 7.026, 22.166], [1.201, 0.271, 18.163], [2.91, 0.936, 17.315], [2.524, 6.772, 14.981], [4.658, 1.779, 22.162], [4.657, 3.244, 20.773], [4.491, 0.222, 18.354], [6.543, 4.437, 18.975], [9.908, 8.179, 22.6], [8.85, 4.044, 15.535], [6.911, 4.227, 14.588], [6.406, 8.181, 22.587], [2.846, 7.64, 18.299], [4.658, 7.031, 22.157], [5.372, 0.042, 16.421], [6.406, 2.931, 22.597], [6.071, 2.47, 14.907], [1.154, 3.242, 20.773], [9.905, 5.737, 22.536], [8.164, 8.491, 20.775], [6.296, 8.641, 16.941], [9.903, 4.361, 21.066], [9.904, 2.929, 22.593], [7.984, 6.05, 14.317], [9.756, 4.608, 18.84], [8.275, 0.332, 18.441], [2.904, 4.362, 21.066], [10.422, 0.314, 16.486], [2.911, 8.18, 22.587], [4.521, 1.842, 15.843], [9.911, 0.488, 22.545], [9.924, 2.4, 16.297], [10.26, 8.453, 15.262], [2.905, 2.93, 22.593], [2.911, 9.613, 21.062], [8.163, 0.515, 20.588], [4.659, 5.766, 20.58], [3.95, 4.002, 16.074], [1.156, 1.777, 22.165], [2.912, 0.489, 22.529], [2.911, 1.795, 14.677], [1.474, 6.194, 17.615], [4.521, 8.649, 17.838], [4.318, 5.949, 15.549], [6.408, 4.362, 21.067], [8.154, 3.237, 20.773], [1.155, 7.028, 22.164], [5.039, 2.232, 17.87], [8.178, 9.574, 16.677], [8.155, 5.765, 20.584], [1.115, 4.222, 18.177], [2.962, 4.15, 18.93], [2.759, 9.651, 19.066], [1.153, 0.519, 20.584], [2.05, 0.44, 12.007], [6.414, 9.614, 21.062], [7.985, 5.545, 18.129], [3.103, 5.806, 12.315], [1.72, 6.79, 13.016], [0.512, 2.176, 18.13], [9.524, 6.266, 16.591], [0.833, 7.124, 16.077], [5.184, 5.187, 13.745], [1.654, 2.975, 14.384], [1.019, 3.767, 16.21], [5.545, 8.738, 13.537], [2.326, 8.402, 12.581], [6.482, 9.987, 18.821], [9.955, 9.883, 18.948]]}, "structure_after_r2SCAN": {"cell_angstrom": [10.5, 10.5, 28.0], "elements": "O O Si O O O O Si O O O Si O O O Si O Si Si O O O O O O O Si O Si Si O O O Si O O Si O Si O Si O O O O Si O O Si O Si O O O O Si O O Si O O Si Si O O Si Si O Si Si O O O O Hf O O O O O O O O O Hf Hf O Hf Hf O O Hf O Hf O O O Hf O Hf Hf O O O O O O Hf Hf O O O Hf Hf O O Hf O Hf O O Hf O O O Hf O O O O Hf Hf O Hf O O O Hf O O O O Hf Hf O Ti O O Ti O Ti O Ti O O O", "tags": "100010011000011001001011001001101010111110011001111100111000010011110011221211122212221211122112112121212221221112121211222212211112221121112121111111111111", "positions_angstrom": [[8.727, 9.865, 9.081], [10.329, 9.98, 5.625], [3.38, 1.358, 6.328], [6.757, 5.049, 8.522], [0.491, 9.097, 10.183], [6.169, 8.656, 5.825], [4.841, 9.188, 8.007], [3.128, 9.864, 11.974], [7.714, 3.797, 12.846], [3.032, 5.545, 5.4], [8.821, 7.913, 5.701], [7.364, 7.682, 6.368], [7.902, 3.769, 6.553], [5.254, 7.576, 12.294], [3.453, 2.06, 10.62], [0.332, 0.782, 6.443], [10.494, 8.426, 7.733], [4.306, 2.047, 9.272], [10.331, 9.633, 8.822], [9.469, 2.91, 8.549], [9.478, 3.681, 11.03], [4.723, 3.605, 9.149], [5.486, 5.344, 10.939], [5.441, 0.888, 9.452], [10.488, 4.592, 6.845], [1.016, 7.548, 5.434], [10.422, 3.332, 9.79], [3.54, 8.05, 6.062], [9.413, 3.357, 6.988], [4.803, 6.016, 12.226], [0.348, 2.34, 14.387], [0.295, 0.471, 8.047], [0.871, 2.116, 10.264], [10.304, 8.426, 6.103], [6.4, 9.02, 10.058], [1.853, 0.997, 6.008], [9.99, 8.277, 11.21], [4.254, 6.536, 17.404], [8.518, 10.565, 12.809], [8.364, 1.384, 11.892], [2.041, 2.04, 11.376], [9.912, 2.078, 6.121], [6.963, 6.157, 6.064], [6.969, 3.193, 10.44], [0.84, 4.601, 9.321], [3.625, 4.202, 6.166], [1.872, 6.428, 7.565], [1.84, 8.901, 16.952], [7.789, 8.565, 9.365], [3.815, 9.594, 10.508], [6.025, 4.324, 9.784], [4.324, 10.11, 13.069], [3.558, 1.579, 7.935], [3.666, 2.724, 5.476], [9.058, 0.414, 14.298], [5.091, 9.796, 9.497], [7.091, 9.832, 13.072], [4.324, 0.111, 5.861], [2.386, 6.914, 6.081], [5.187, 4.408, 6.533], [7.48, 7.823, 7.968], [9.624, 10.074, 15.55], [4.714, 9.126, 6.406], [2.556, 3.998, 7.389], [9.497, 9.433, 12.224], [9.433, 5.922, 15.003], [8.124, 2.976, 11.567], [1.917, 3.273, 12.414], [6.7, 4.818, 6.91], [1.29, 4.928, 7.801], [0.433, 6.182, 14.385], [8.692, 7.678, 10.4], [6.6, 6.101, 22.417], [1.35, 8.855, 20.656], [5.0, 4.53, 17.919], [1.341, 6.128, 20.465], [0.311, 7.066, 11.883], [7.371, 7.639, 17.966], [6.457, 5.38, 16.417], [4.853, 8.857, 20.645], [4.852, 0.882, 20.46], [6.6, 0.851, 22.412], [5.605, 8.062, 15.13], [3.097, 6.103, 22.411], [10.102, 9.975, 20.954], [8.348, 2.138, 22.05], [8.493, 2.253, 17.329], [8.348, 7.387, 22.047], [1.384, 0.589, 18.037], [3.094, 1.247, 17.192], [2.654, 7.026, 14.919], [4.85, 2.14, 22.043], [4.848, 3.606, 20.654], [4.676, 0.538, 18.259], [6.74, 4.764, 18.87], [10.099, 8.54, 22.482], [9.028, 4.343, 15.427], [7.059, 4.503, 14.518], [6.597, 8.542, 22.469], [3.02, 7.959, 18.207], [4.849, 7.392, 22.038], [5.564, 0.348, 16.339], [6.597, 3.292, 22.478], [6.284, 2.747, 14.902], [1.345, 3.603, 20.654], [10.096, 6.098, 22.417], [8.355, 8.852, 20.656], [6.442, 8.946, 16.811], [10.095, 4.722, 20.947], [10.096, 3.29, 22.474], [8.134, 6.343, 14.209], [9.948, 4.929, 18.725], [8.449, 0.629, 18.321], [3.096, 4.723, 20.947], [10.576, 0.614, 16.383], [3.103, 8.542, 22.468], [4.689, 2.142, 15.763], [10.103, 0.85, 22.426], [10.101, 2.719, 16.201], [10.424, 8.746, 15.176], [3.097, 3.291, 22.474], [3.102, 9.974, 20.943], [8.355, 0.876, 20.469], [4.85, 6.127, 20.461], [4.122, 4.277, 15.995], [1.348, 2.138, 22.046], [3.104, 0.85, 22.411], [3.132, 2.079, 14.526], [1.618, 6.521, 17.536], [4.686, 8.955, 17.735], [4.448, 6.23, 15.459], [6.599, 4.723, 20.948], [8.346, 3.599, 20.654], [1.346, 7.389, 22.046], [5.203, 2.538, 17.793], [8.341, 9.863, 16.572], [8.347, 6.126, 20.465], [1.307, 4.529, 18.064], [3.142, 4.494, 18.822], [2.934, 9.982, 18.948], [1.345, 0.88, 20.465], [2.038, 0.552, 12.039], [6.606, 9.975, 20.943], [8.167, 5.904, 18.06], [3.166, 5.931, 12.318], [1.77, 6.939, 12.981], [0.714, 2.496, 18.001], [9.661, 6.582, 16.499], [0.997, 7.432, 16.002], [5.318, 5.41, 13.678], [1.842, 3.226, 14.267], [1.209, 4.071, 16.085], [5.619, 8.918, 13.421], [2.366, 8.547, 12.549], [6.654, 10.304, 18.72], [10.143, 10.211, 18.838]]}, "run_times": ["melt and quench of 2 cells with the learned potential PET-MAD, 64 runs (156 atoms): 2,020 to 5,730 s each on 4 vCPUs (AMD EPYC, Intel Xeon).", "r²SCAN relaxation, 128 runs (156 atoms): 102 to 724 s each on 16 vCPUs (AMD EPYC, Intel Xeon).", "HSE06 single point, 4 runs (156 atoms): 364 to 575 s each on 16 vCPUs (AMD EPYC)."]}